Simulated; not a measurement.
{"formula": "CaY4S7", "space_group": "Cm", "property": "Raman spectrum", "method": {"name": "harmonic modes at Γ, from force constants, Born charges and Raman tensors by perturbation theory in r²SCAN, with Placzek's formula for a powder's areas at 532 nm and 300 K, off resonance", "program": "The DFT code, with our own scripts for the modes, their symmetries and their areas", "known_error": "In our tests on 40 insulators, half of 110 measured Raman lines were met within 1.4%, and nine in ten within 7%; the line of largest area was the one that is measured strongest in 8 of 10 crystals (whose spectra we took from memory), and no efficiency was set against a measured one."}, "notes": ["Strongest means of largest area. Widths aren't calculated, and a narrow line may stand taller.", "Only a few kinds of bond are examined in naming a mode's motion, so it may also stretch others.", "Stability away from Γ wasn't calculated.", "The remaining notes are on the crystal's structure and ground state.", "The gap in r²SCAN is typically 20 to 30% too narrow, by our tests."], "caution": "Some of these results are doubtful; see the notes after them.", "structure": {"cell": {"a": 12.869, "b": 3.837, "c": 11.657, "beta": 104.87}, "sites": [["Ca", "2a", 0, 0, 0], ["Y", "2a", 0.1199, 0, 0.4189], ["Y", "2a", 0.2278, 0, 0.8439], ["Y", "2a", 0.4252, 0, 0.6193], ["Y", "2a", 0.8138, 0, 0.2283], ["S", "2a", 0.0755, 0, 0.632], ["S", "2a", 0.1613, 0, 0.2073], ["S", "2a", 0.3682, 0, 0.0683], ["S", "2a", 0.4616, 0, 0.3711], ["S", "2a", 0.6067, 0, 0.9023], ["S", "2a", 0.7786, 0, 0.4724], ["S", "2a", 0.8505, 0, 0.7697]], "relaxed_in": "r²SCAN", "starting_structure": "a calculated one from the Alexandria database"}, "values": {"lines_allowed_by_symmetry": 33, "strongest_line_cm-1": 260, "strongest_line_percent_of_area": 16, "strongest_line_efficiency_1e-9_per_cm_per_sr": 100, "total_efficiency_1e-9_per_cm_per_sr": 650, "lines": [{"frequency_cm-1": 39, "symmetry": "A′", "area_percent_of_strongest": null, "kinetic_energy_and_motion": "S 55%, Y 43%"}, {"frequency_cm-1": 57, "symmetry": "A″", "area_percent_of_strongest": 2, "kinetic_energy_and_motion": "Y 63%, S 29%"}, {"frequency_cm-1": 80, "symmetry": "A″", "area_percent_of_strongest": 38, "kinetic_energy_and_motion": "Y 76%, S 22%"}, {"frequency_cm-1": 93, "symmetry": "A″", "area_percent_of_strongest": "<1", "kinetic_energy_and_motion": "Y 87%"}, {"frequency_cm-1": 98, "symmetry": "A′", "area_percent_of_strongest": 53, "kinetic_energy_and_motion": "Y 70%, S 27%"}, {"frequency_cm-1": 113, "symmetry": "A′", "area_percent_of_strongest": 30, "kinetic_energy_and_motion": "Y 49%, S 39%"}, {"frequency_cm-1": 127, "symmetry": "A′", "area_percent_of_strongest": 32, "kinetic_energy_and_motion": "Y 76%, S 23%"}, {"frequency_cm-1": 132, "symmetry": "A′", "area_percent_of_strongest": 14, "kinetic_energy_and_motion": "Y 73%, S 27%"}, {"frequency_cm-1": 134, "symmetry": "A″", "area_percent_of_strongest": 8, "kinetic_energy_and_motion": "Ca 41%, Y 32%, S 26%"}, {"frequency_cm-1": 140, "symmetry": "A′", "area_percent_of_strongest": 22, "kinetic_energy_and_motion": "Y 65%, S 31%"}, {"frequency_cm-1": 160, "symmetry": "A′", "area_percent_of_strongest": 5, "kinetic_energy_and_motion": "S 55%, Y 44%; stretches Y–S"}, {"frequency_cm-1": 166, "symmetry": "A′", "area_percent_of_strongest": 6, "kinetic_energy_and_motion": "S 51%, Ca 32%, Y 17%"}, {"frequency_cm-1": 190, "symmetry": "A′", "area_percent_of_strongest": 15, "kinetic_energy_and_motion": "S 64%, Y 21%"}, {"frequency_cm-1": 194, "symmetry": "A″", "area_percent_of_strongest": 11, "kinetic_energy_and_motion": "S 73%, Y 20%; stretches Y–S"}, {"frequency_cm-1": 199, "symmetry": "A′", "area_percent_of_strongest": 3, "kinetic_energy_and_motion": "S 50%, Y 48%"}, {"frequency_cm-1": 200, "symmetry": "A″", "area_percent_of_strongest": 8, "kinetic_energy_and_motion": "S 82%, Y 18%; stretches Y–S"}, {"frequency_cm-1": 211, "symmetry": "A″", "area_percent_of_strongest": 26, "kinetic_energy_and_motion": "S 80%, Y 20%; stretches Y–S"}, {"frequency_cm-1": 211, "symmetry": "A″", "area_percent_of_strongest": 12, "kinetic_energy_and_motion": "S 68%, Ca 23%"}, {"frequency_cm-1": 217, "symmetry": "A′", "area_percent_of_strongest": 6, "kinetic_energy_and_motion": "S 50%, Y 33%, Ca 18%"}, {"frequency_cm-1": 219, "symmetry": "A′", "area_percent_of_strongest": 12, "kinetic_energy_and_motion": "S 65%, Y 29%"}, {"frequency_cm-1": 220, "symmetry": "A″", "area_percent_of_strongest": 10, "kinetic_energy_and_motion": "S 89%; stretches Y–S"}, {"frequency_cm-1": 231, "symmetry": "A′", "area_percent_of_strongest": 14, "kinetic_energy_and_motion": "S 62%, Y 31%; stretches Y–S"}, {"frequency_cm-1": 236, "symmetry": "A″", "area_percent_of_strongest": 8, "kinetic_energy_and_motion": "S 98%; stretches Y–S"}, {"frequency_cm-1": 240, "symmetry": "A′", "area_percent_of_strongest": 25, "kinetic_energy_and_motion": "Ca 54%, S 35%; stretches Ca–S and Y–S"}, {"frequency_cm-1": 256, "symmetry": "A′", "area_percent_of_strongest": 25, "kinetic_energy_and_motion": "S 84%, Y 15%; stretches Y–S"}, {"frequency_cm-1": 260, "symmetry": "A′", "area_percent_of_strongest": 100, "kinetic_energy_and_motion": "S 92%; stretches Y–S"}, {"frequency_cm-1": 270, "symmetry": "A′", "area_percent_of_strongest": 19, "kinetic_energy_and_motion": "S 83%; stretches Y–S"}, {"frequency_cm-1": 276, "symmetry": "A″", "area_percent_of_strongest": 7, "kinetic_energy_and_motion": "S 84%"}, {"frequency_cm-1": 295, "symmetry": "A′", "area_percent_of_strongest": 13, "kinetic_energy_and_motion": "S 85%; stretches Y–S"}, {"frequency_cm-1": 308, "symmetry": "A′", "area_percent_of_strongest": 34, "kinetic_energy_and_motion": "S 89%; stretches Y–S"}, {"frequency_cm-1": 311, "symmetry": "A′", "area_percent_of_strongest": 1, "kinetic_energy_and_motion": "S 88%; stretches Y–S"}, {"frequency_cm-1": 327, "symmetry": "A′", "area_percent_of_strongest": 44, "kinetic_energy_and_motion": "S 86%; stretches Y–S"}, {"frequency_cm-1": 333, "symmetry": "A′", "area_percent_of_strongest": 24, "kinetic_energy_and_motion": "S 87%; stretches Y–S"}], "optical_modes_by_where_symmetry_allows_them": {"Raman and infrared": "22A′ + 11A″"}, "mean_electronic_permittivity": 6.02}, "ground_state": {"method": "r²SCAN", "program": "dft", "energy_above_hull_meV_per_atom": 27, "magnetic_order": "none"}, "notes_on_the_results": {"notes": ["Its lines under 50 cm⁻¹ aren't counted among the strongest, in the shares or in the efficiencies. They lie close to the laser's own line, and their areas go nearly as the inverse square of an unsure frequency. As calculated, and in percent of the strongest line above 50 cm⁻¹, the area is 88 at 39 cm⁻¹.", "In the vibration at 260 cm⁻¹, with the largest move of an atom taken as 0.1 Å, the first-order changes of length include −0.08 to +0.08 Å for Y–S (2.65 to 3.05 Å long, and changing most at 2.71) and −0.04 to +0.03 Å for Ca–S (2.75 to 2.87 Å long, and changing most at 2.75).", "For the three strongest lines above 50 cm⁻¹, the sites with at least 15% of the kinetic energy are: S2 (35%) and S4 (27%) in the A′ line at 260 cm⁻¹; Y4 (31%) and Y3 (24%) in the A′ line at 98 cm⁻¹; S2 (42%), S4 (16%) and S5 (15%) in the A′ line at 327 cm⁻¹. An element's sites are numbered in the structure's order.", "With a least direct gap of only 1.84 eV in r²SCAN, the Raman strengths are rough, and in our test a gap of 1.2 eV gave ZnO the wrong strongest line. They grow fast as a gap narrows, so any error in the gap shows in them, and a laser of 2.33 eV that is near the real gap, or above it, gives other strengths, by resonance.", "Polar modes are given at their transverse frequencies, with only the Raman area that is scattered within about 15 cm⁻¹ of those. Their longitudinal and oblique waves scatter at other frequencies, up to 363 cm⁻¹, and are left out of the lines, the total and the shares."]}, "run_times": {"this_property": ["r²SCAN DFPT Γ-point phonons, permittivity and Born charges with their ground state (12 atoms, 80 k-points, further k-points of its own for the field's response): 48 s on 16 vCPUs (AMD EPYC).", "r²SCAN DFPT Γ-point phonons with their ground state (12 atoms, 225 k-points): 72 s on 16 vCPUs (AMD EPYC).", "r²SCAN DFPT Raman tensors and χ⁽²⁾ with their ground state (12 atoms, 72 k-points, 192-point k-mesh for the density and further k-points of its own for the field's response): 6.2 min on 16 vCPUs (Intel Xeon).", "Together these used 2.2 vCPU-hours."]}}